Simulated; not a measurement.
{"formula": "RhGeTe", "space_group": "P2_1/c", "property": "band gap under pressure", "method": {"name": "r²SCAN, from cells of slightly less and more volume with the shape and atoms relaxed, at 0 K", "program": "dft", "known_error": "In our tests of r²SCAN on nine mostly stiff crystals without moments, the gap's dE/d ln V was on average 1.0 eV from the measured one and its dE/dP 7 meV per GPa, though a soft crystal's error per GPa can be many times that."}, "notes": ["The slopes leave out spin–orbit coupling, which can change them."], "caution": "The crystal's structure or ground state is in some doubt; see the notes after the results.", "structure": {"cell": {"a": 6.464, "b": 6.384, "c": 6.496, "beta": 115.8}, "sites": [["Rh", "4e", 0.2196, 0.0082, 0.2111], ["Ge", "4e", 0.1458, 0.149, 0.8343], ["Te", "4e", 0.3397, 0.6226, 0.1407]], "relaxed_in": "r²SCAN", "starting_structure": "a calculated one from the Alexandria database"}, "values": {"gap_slope_with_pressure_meV_per_GPa": 10.3, "gap_slope_with_log_volume_eV": -1.2, "least_direct_gap_slope_with_log_volume_eV": -2.24, "hydrostatic_bulk_modulus_GPa": 116}, "ground_state": {"method": "r²SCAN", "program": "dft", "energy_above_hull_meV_per_atom": 0, "band_gap_eV": 0.39, "band_gap_with_spin_orbit_eV": 0.36, "magnetic_order": "none"}, "notes_on_the_results": {"notes": ["With 1% less and more volume (steps of 0.01 in ln V), and the shape and atoms relaxed, the pressure changes by +1.19 and −1.13 GPa, which is a bulk modulus of 116 GPa. Each 1% of volume changes a by 0.34%, b by 0.27% and c by 0.31%, and the angles too.", "The r²SCAN gap changes by +12 meV when squeezed and by −12 meV when stretched, so dE/d ln V is −1.20 eV and dE/dP is 10.3 meV per GPa.", "The least direct gap changes by +23 meV when squeezed and by −22 meV when stretched, so its dE/d ln V is −2.24 eV and its dE/dP is 19.4 meV per GPa.", "The remaining notes are on the crystal's structure and ground state.", "In r²SCAN, a gap as narrow as this crystal's is often half the real one, or less."]}, "run_times": {"this_property": ["r²SCAN relaxation in a fixed cell, 7 runs (12 atoms, 180 k-points): from 12 s to 38 s (both of those: 3 steps) on 16 vCPUs, summing to 2.4 min.", "r²SCAN single point with band energies, 3 runs (12 atoms, 90 k-points, bands at 62 k-points): 6 to 13 s each on 16 vCPUs, summing to 26 s.", "Together these used 45 vCPU-minutes."]}}